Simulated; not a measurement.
{"formula": "RhPd2Sn2", "space_group": "Cmc2_1", "property": "orbital make-up of the electronic states", "method": {"name": "r²SCAN, with Löwdin's projections of the states", "program": "our DFT code", "known_error": "In our tests on 61 crystals, our DFT code and VASP agreed within 0.05 eV on a centre and 1 point on a share nine times in ten, but another choice of orbitals often changes a share by 10 to 60% of itself, and typically moves a centre by 0.1 eV, or by 0.3 for an early metal's d and 0.7 for a metal's p."}, "notes": ["Our DFT code projects the states on free atoms' orbitals, made orthogonal by Löwdin's method, and our own script averages over energy, so counts and shares are approximate.", "A shell's centre is the mean energy of the middle 80% of its filled states, over all its element's atoms, and its marks are the means around their 10% and 90% points. Its count includes its share of the bonds, so a formally empty shell has one too.", "Energies are from the Fermi level, and states are counted down to −12 eV, or −17 for Sn 5s and Sn 5p. A shell may have gaps between its marks, so its centre is a mean and needn't be a level. Weight in a distant band can pull a mark far out, and the centre too.", "Densities of states are of both spins, and are converged to about 5%, except beside narrow peaks and in dips. Those at the Fermi level are averaged over about 0.1 eV, so beside a steep edge they take in its tail.", "The rest of the states lies in shells that aren't named, such as most elements' outer s, or in no orbital, as between the atoms. Most metals' empty p shells aren't projected on, so their neighbours' counts and shares take in part of that weight.", "These states are calculated without spin–orbit coupling, which would split Sn 5p."], "structure": {"cell": {"a": 4.327, "b": 14.38, "c": 5.531}, "sites": [["Rh", "4a", 0, 0.1278, 0], ["Pd", "4a", 0, 0.3275, 0.1674], ["Pd", "4a", 0, 0.4755, 0.7592], ["Sn", "4a", 0, 0.0631, 0.5318], ["Sn", "4a", 0, 0.2897, 0.6829]], "relaxed_in": "r²SCAN", "starting_structure": "a calculated one from the Alexandria database"}, "values": {"filled_shells": {"Rh 4d": {"electrons_per_atom": 8.5, "centre_eV": -2.32, "lower_mark_eV": -4.5, "upper_mark_eV": -0.9}, "Pd 4d": {"electrons_per_atom": 9.4, "centre_eV": -3.34, "lower_mark_eV": -5.1, "upper_mark_eV": -1.6}, "Sn 5s": {"electrons_per_atom": 1.4, "centre_eV": -8.1, "lower_mark_eV": -10.0, "upper_mark_eV": -2.6}, "Sn 5p": {"electrons_per_atom": 2.5, "centre_eV": -3.91, "lower_mark_eV": -6.9, "upper_mark_eV": -0.9}}, "states_at_the_fermi_level_per_eV_per_atom": 0.42, "mean_states_per_eV_per_atom_in_ranges_from_the_fermi_level": {"−1.5 to 0 eV": 0.67, "−0.3 to 0 eV": 0.41, "0 to 0.3 eV": 0.4, "0 to 1.5 eV": 0.32}, "shares_at_the_fermi_level_percent": {"Sn 5p": 35, "Rh 4d": 29, "Pd 4d": 22, "Sn 5s": 6, "the rest": 7}, "states_at_the_fermi_level_per_eV_per_atom_of_its_element": {"Rh 4d": 0.62, "Pd 4d": 0.24, "Sn 5s": 0.068, "Sn 5p": 0.37}}, "ground_state": {"method": "r²SCAN", "program": "our DFT code", "energy_above_hull_meV_per_atom": 45, "magnetic_order": "none"}, "notes_on_the_results": {"notes": ["Within 1.5 eV of the Fermi level the density of states, per eV and atom and averaged over about 0.1 eV, is highest (1.36) at the lower end of that range. Within 1.5 eV of the Fermi level it is lowest (0.23) at +1.15 eV."]}, "run_times": {"this_property": ["Our DFT code, r²SCAN single point with density of states (10 atoms, 567 k-points, 3,072-point k-mesh for the density of states): 81 s on 16 vCPUs (AMD EPYC)."]}}